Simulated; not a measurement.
{"formula": "Sr2CaV2O8", "space_group": "R-3m", "property": "electronic permittivity and Born charges", "method": {"name": "HSE06 perturbation theory, with the ions held, on the structure from r²SCAN", "program": "dft", "known_error": "In our tests of HSE06 on 19 crystals without moments, the electronic permittivity was typically 2% from the measured one, and at worst 35% too low."}, "notes": ["The indices and the reflectance, at normal incidence, hold well below the gap and above the vibrations, and the polarisability is by Clausius and Mossotti's relation. A single permittivity is a mean over directions, and the single index and the reflectance follow from the mean electronic permittivity. The principal indices are listed lowest first, and the birefringence is their spread.", "Tensors have x along a and y in the plane of a and b, and a Born tensor is that of the atom at its site's listed position, with a row for each direction of the field. An element's sites are numbered in the structure's order.", "The remaining notes are on the crystal's structure and ground state.", "In our tests on thirteen oxides of pentavalent V, the gap in r²SCAN was from 13% narrower than the measured one to 30% wider, and more often wider."], "caution": "Some of these results are doubtful; see the notes after them.", "structure": {"cell": {"a": 5.592, "c": 19.776}, "sites": [["Sr", "6c", 0, 0, 0.1997], ["Ca", "3a", 0, 0, 0], ["V", "6c", 0, 0, 0.4033], ["O", "6c", 0, 0, 0.3187], ["O", "18h", 0.1657, 0.8343, 0.0982]], "relaxed_in": "r²SCAN", "starting_structure": "a calculated one from the Open Quantum Materials Database"}, "values": {"electronic_permittivity": 3.49, "refractive_index": 1.87, "principal_refractive_indices": [1.862, 1.862, 1.88], "birefringence": 0.018, "reflectance_below_the_gap": 0.092, "electronic_polarisability_Å3_per_formula_unit": 19.3, "electronic_permittivity_tensor": [[3.47, 0, 0], [0, 3.47, 0], [0, 0, 3.53]], "born_charges_e": [{"site": "Sr", "mean": 2.88, "tensor": [[2.58, 0, 0], [0, 2.58, 0], [0, 0, 3.48]]}, {"site": "Ca", "mean": 2.57, "tensor": [[2.81, 0, 0], [0, 2.81, 0], [0, 0, 2.1]]}, {"site": "V", "mean": 3.57, "tensor": [[3.55, 0, 0], [0, 3.55, 0], [0, 0, 3.62]]}, {"site": "O1", "mean": -1.79, "tensor": [[-0.95, 0, 0], [0, -0.95, 0], [0, 0, -3.48]]}, {"site": "O2", "mean": -1.98, "tensor": [[-2.67, 0.82, 0.58], [0.82, -1.73, -0.33], [0.59, -0.34, -1.56]]}]}, "ground_state": {"method": "r²SCAN", "program": "dft", "energy_above_hull_meV_per_atom": 18, "magnetic_order": "none"}, "notes_on_the_results": {"notes": ["The structure's stability wasn't tested in HSE06. In r²SCAN a vibration at Γ is imaginary, at 54i cm⁻¹."]}, "run_times": {"this_property": ["HSE06 single point (13 atoms, 16 k-points): 7 s on 16 vCPUs (AMD EPYC).", "HSE06 DFPT permittivity and Born charges with their ground state (13 atoms, 16 k-points, further k-points of its own for the field's response): 23 s on 16 vCPUs (AMD EPYC).", "Together these used 8.0 vCPU-minutes."]}}